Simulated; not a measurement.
{"property": "hyperfine couplings of a paramagnetic defect, as ESR and ENDOR would see them", "host": "germanium", "formula": "Ge", "defect": "Bi on a site of Ge next to a vacancy of Ge", "symbol": "Bi_Ge–v_Ge", "charge": -2, "spin_S": "1/2", "method": "Every coupling is calculated by DFT, and not measured, in the plane-wave PAW program VASP 6.6.1 (a patched build), with the tensors as in Szász, Hornos, Marsman and Gali (Phys. Rev. B 88, 075202). Each is under its method's name: the screened hybrid HSE06; DD-PBE0, an unscreened hybrid with a share of 1/ε∞ = 0.065 of exact exchange (with ε∞ from HSE06 in our DFT code); the meta-GGA r²SCAN; or the GGA PBEsol. With less exact exchange a trapped carrier tends to spread further. The cell has 216 sites, on the measured lattice (at 298 K, doi:10.1107/S0021889875010965), with one mean-value k-point, a cutoff of 400 eV and the PAW files Bi_d and Ge_GW. The starting structure and the spin came from an earlier search over sites, shapes and spins, in r²SCAN and HSE06 in our DFT code. HSE06 relaxed it at that spin, aiming at forces under 0.05 eV/Å. Each method was then made self-consistent at that one structure and spin, from HSE06's orbitals. To show the one k-point's error, which is probably smaller in the hybrids, PBEsol was also run on a 2×2×2 Monkhorst–Pack mesh. It leaves out the frozen core's polarisation at Bi and Ge. No quadrupole coupling is given for Bi and Ge, as the field gradient there depends too much on the PAW file or on spin–orbit coupling. The calculation is scalar-relativistic, with no spin–orbit coupling, and so has no g shift and no orbital term. It has no vibrations either. Nuclear spins, moments and abundances are from EasySpin's table, after Stone (IAEA INDC(NDS)-0658 and 0650).", "lab_check": "For nuclei other than transition-metal guests' own, the method passed its check against 73 measured couplings of 45 centres: HSE06's median error in a coupling's size was 7%, with 65 within 30%. DD-PBE0's was 7%, r²SCAN's 10% and PBEsol's 19%. HSE06's median error in 16 measured quadrupole couplings' sizes was 8%, and 58 of 71 centres had the point group of their source's model. Signs weren't checked, and many of the measured values were read from abstracts or from others' tables. Another 8 measured centres have no finished calculation.", "known_error": "In tests in HSE06 on a few centres, the largest coupling of the atom with the most spin changed by up to 7% in a cell twice as large (5 centres, in SiC, AlN, Si₃N₄ and HfO₂), by up to 3% with a higher cutoff and finer grids (9 centres), and by under 1% when relaxed further (10). In the first two of those tests, weaker couplings changed by up to 11% and 6%. All of those were at the Γ point. For five more centres in smaller cells of InGaZnO₄, In₂O₃ and ZnO, three of them at a mean-value point, the higher cutoff and finer grids changed none by over 4%. In narrower gaps the spin reaches further, and the errors are larger: for Se⁺ in Si, in PBEsol, 512 sites on a mesh changed the nearest Si's coupling by about 20%, and a weaker one by over a factor of two. Each PAW file was tested on a few small radicals or free ions, against all-electron X2C in PySCF in the same functional, with the coupling's operator by our own code. Each isotope below has VASP's error in a for the worst test with s-like spin, and for the worst with pure p or d spin, whose a comes from polarisation alone, where there was such a test. Those errors are percentages of the all-electron HSE06 value, and a positive one lies on the side away from zero. With p or d spin, much of r²SCAN's and PBEsol's difference from HSE06 in a is this error in the core's treatment, so b and the atoms' spins compare the functionals more fairly. The field gradients weren't tested in that way. Quadrupole couplings of B, Zn, Ga, Ge and In may be somewhat off. Searching 61 defects again, with three times the random moves, found a lower state at 7 of their 183 stable charges (4%).", "definitions": "Couplings are for H = S·A·I, with the state's whole spin S, and include the sign of the isotope's magnetic moment. The isotropic part a is the contact term. The axial part b is half of the dipolar principal value of largest size, so an axial tensor has a + 2b along its axis and a − b across it. At g = 2, 28.0 MHz splits a line by 1 mT. Vzz is the electric field gradient's principal value of largest size, and η is |Vxx − Vyy|/|Vzz|. In the methods other than HSE06, b and Vzz are from the principal values whose axes lie nearest to HSE06's. An atom's spin is the net spin, in electrons, of all the space that is nearer to it than to any other atom, so a vacancy's is shared among its neighbours. The parts by angular momentum are those within its PAW sphere, which misses much of a diffuse orbital and can take in some of a neighbour's. Places are in Å from the defect's middle. They and the axes are in the Cartesian frame of the primitive cell below. A small v is a vacancy.", "notes": ["In HSE06 17% of the net spin lies on the half of the cell's atoms that are furthest from the defect and from its main spins, so its couplings probably depend on the cell's size.", "In PBEsol the largest coupling of the atom with the most spin differs between the one k-point and the mesh by 22% of the larger, so the other methods' values may be rough too."], "structure_in_HSE06": {"in_words": "One Bi lies 0.59 Å from a 4-fold site of Ge, with 6 Ge at 2.73 to 3.29 Å. A 4-fold site of Ge is empty, 1.86 Å from the Bi.", "atoms_as_element_x_y_z_spin": ["Bi 0.54 -0.55 -0.53 0.00", "Ge -1.73 -0.63 1.73 0.01", "Ge -1.74 1.82 -0.63 0.16", "Ge 0.64 1.83 1.74 0.16", "Ge 2.31 -2.32 0.56 0.02", "Ge -0.56 -2.31 -2.31 0.02", "Ge 2.31 0.56 -2.31 0.00"]}, "spin_on_all_atoms_by_element": {"HSE06": {"Bi": 0.0, "Ge": 1.0}, "DD-PBE0": {"Bi": 0.01, "Ge": 0.99}, "r²SCAN": {"Bi": 0.0, "Ge": 1.0}, "PBEsol": {"Bi": 0.01, "Ge": 0.99}, "PBEsol on the mesh": {"Bi": 0.01, "Ge": 0.99}}, "isotopes": {"²⁰⁹Bi": {"I": "9/2", "γ/2π_MHz/T": 6.962, "Q_barn": -0.516, "natural_abundance_percent": 100.0, "tests_on_radicals": {"with s-like spin": {"all_electron_a_in_HSE06_MHz": 4787, "VASP's_error_percent": {"HSE06": 11, "r²SCAN": 16, "PBEsol": 15}}, "with pure p spin": {"all_electron_a_in_HSE06_MHz": -1416, "VASP's_error_percent": {"HSE06": 11, "r²SCAN": 11, "PBEsol": 9}}, "VASP's_error_in_b_in_HSE06_percent": 3}}, "⁷³Ge": {"I": "9/2", "γ/2π_MHz/T": -1.49, "Q_barn": -0.19, "natural_abundance_percent": 7.73, "tests_on_radicals": {"with s-like spin": {"all_electron_a_in_HSE06_MHz": -209, "VASP's_error_percent": {"HSE06": 1, "r²SCAN": -2, "PBEsol": 1}}, "with pure p spin": {"all_electron_a_in_HSE06_MHz": -60.2, "VASP's_error_percent": {"HSE06": -3, "r²SCAN": -14, "PBEsol": 0}}, "VASP's_error_in_b_in_HSE06_percent": 1}}}, "about_the_shells": "No symmetry was imposed on the runs. The approximate point group has those of the crystal's operations that keep the nearby atoms within 0.07 Å (0.2 Å in a flexible network, if its bonds match), and the main spins and their couplings within 15%, in HSE06 or on a mesh if one was run. Spins and tensors are averaged over it, since the supercell and its k-point often have less symmetry than the defect. Where they split like nuclei by more than that, the group found is too low. A shell is the nuclei of one element that lie about as far from the defect's middle and whose principal values match within about 5% of the largest, by symmetry or by chance. Its values are their mean, and its place, neighbours and axis are those of one of them. Only the defect's own atoms, those with the most spin and the most strongly coupled are given, and none that lies nearly as close to the defect's image in the next cell. The values are for one frozen structure, whose spin can be gathered on fewer atoms than ESR finds. A real centre that hops or tunnels between like distortions shows their average, and one on another of the host's sites may differ.", "approximate_point_group": "Cs", "shells": [{"nucleus": "²⁰⁹Bi", "count": 1, "role": "the defect's own", "place_Å": "0.53 -0.55 -0.53", "from_the_nearest_atom_with_the_most_spin_Å": 3.29, "neighbours": "4 Ge at 2.73 to 3.20 Å", "spin_on_each_atom": {"HSE06": 0.003, "DD-PBE0": 0.006, "r²SCAN": 0.001, "PBEsol": 0.009, "PBEsol on the mesh": 0.008}, "spin_in_its_sphere_in_HSE06": {"s": -0.001, "p": -0.007, "d": 0.005}, "isotropic_a_MHz": {"HSE06": -33.8, "DD-PBE0": -25.9, "r²SCAN": 87.5, "PBEsol": -32.1, "PBEsol on the mesh": -23.5}, "axial_b_MHz": {"HSE06": 4.27, "DD-PBE0": 0.65, "r²SCAN": 5.28, "PBEsol": -1.17, "PBEsol on the mesh": -1.19}, "principal_values_in_HSE06_MHz": [-40.4, -35.7, -25.2], "axis_of_b_in_HSE06": "0.70 0.11 -0.70"}, {"nucleus": "⁷³Ge", "count": 2, "role": "the one with the most spin in HSE06", "place_Å": "0.64 1.83 1.74", "neighbours": "3 Ge at 2.47 to 2.52 Å", "spin_on_each_atom": {"HSE06": 0.163, "DD-PBE0": 0.129, "r²SCAN": 0.145, "PBEsol": 0.11, "PBEsol on the mesh": 0.089}, "spin_in_its_sphere_in_HSE06": {"s": 0.037, "p": 0.068}, "isotropic_a_MHz": {"HSE06": -137, "DD-PBE0": -108, "r²SCAN": -120, "PBEsol": -94.5, "PBEsol on the mesh": -73.5}, "axial_b_MHz": {"HSE06": -7.19, "DD-PBE0": -5.49, "r²SCAN": -6.56, "PBEsol": -4.52, "PBEsol on the mesh": -3.57}, "principal_values_in_HSE06_MHz": [-151, -130, -129], "axis_of_b_in_HSE06": "0.57 0.55 0.61"}, {"nucleus": "⁷³Ge", "count": 2, "place_Å": "-3.28 0.59 -2.20", "from_the_nearest_atom_with_the_most_spin_Å": 2.52, "neighbours": "4 Ge at 2.46 to 2.52 Å", "spin_on_each_atom": {"HSE06": 0.056, "DD-PBE0": 0.048, "r²SCAN": 0.052, "PBEsol": 0.043, "PBEsol on the mesh": 0.03}, "spin_in_its_sphere_in_HSE06": {"s": 0.005, "p": 0.028, "d": 0.002}, "isotropic_a_MHz": {"HSE06": -17.0, "DD-PBE0": -13.9, "r²SCAN": -17.0, "PBEsol": -13.0, "PBEsol on the mesh": -8.88}, "axial_b_MHz": {"HSE06": -3.07, "DD-PBE0": -2.58, "r²SCAN": -2.87, "PBEsol": -2.28, "PBEsol on the mesh": -1.48}, "principal_values_in_HSE06_MHz": [-23.2, -14.3, -13.7], "axis_of_b_in_HSE06": "0.62 0.46 0.63"}, {"nucleus": "⁷³Ge", "count": 2, "place_Å": "3.66 1.95 4.74", "from_the_nearest_atom_with_the_most_spin_Å": 4.26, "neighbours": "4 Ge at 2.45 to 2.48 Å", "spin_on_each_atom": {"HSE06": 0.032, "DD-PBE0": 0.029, "r²SCAN": 0.031, "PBEsol": 0.026, "PBEsol on the mesh": 0.019}, "spin_in_its_sphere_in_HSE06": {"s": 0.002, "p": 0.018, "d": 0.001}, "isotropic_a_MHz": {"HSE06": -6.98, "DD-PBE0": -5.47, "r²SCAN": -7.39, "PBEsol": -5.16, "PBEsol on the mesh": -3.9}, "axial_b_MHz": {"HSE06": -2.01, "DD-PBE0": -1.78, "r²SCAN": -1.94, "PBEsol": -1.61, "PBEsol on the mesh": -1.09}, "principal_values_in_HSE06_MHz": [-11.0, -5.09, -4.85], "axis_of_b_in_HSE06": "0.62 0.45 0.64"}, {"nucleus": "⁷³Ge", "count": 2, "place_Å": "-1.94 4.78 -3.70", "from_the_nearest_atom_with_the_most_spin_Å": 4.26, "neighbours": "4 Ge at 2.45 to 2.46 Å", "spin_on_each_atom": {"HSE06": 0.018, "DD-PBE0": 0.017, "r²SCAN": 0.018, "PBEsol": 0.016, "PBEsol on the mesh": 0.015}, "spin_in_its_sphere_in_HSE06": {"s": 0.001, "p": 0.01}, "isotropic_a_MHz": {"HSE06": -3.92, "DD-PBE0": -3.57, "r²SCAN": -4.21, "PBEsol": -3.58, "PBEsol on the mesh": -2.81}, "axial_b_MHz": {"HSE06": -1.11, "DD-PBE0": -1.04, "r²SCAN": -1.11, "PBEsol": -0.96, "PBEsol on the mesh": -0.88}, "principal_values_in_HSE06_MHz": [-6.13, -2.84, -2.78], "axis_of_b_in_HSE06": "0.65 -0.48 0.59"}, {"nucleus": "⁷³Ge", "count": 2, "place_Å": "-4.76 4.78 -0.87", "from_the_nearest_atom_with_the_most_spin_Å": 4.24, "neighbours": "4 Ge at 2.45 to 2.46 Å", "spin_on_each_atom": {"HSE06": 0.017, "DD-PBE0": 0.017, "r²SCAN": 0.017, "PBEsol": 0.016, "PBEsol on the mesh": 0.013}, "spin_in_its_sphere_in_HSE06": {"s": 0.001, "p": 0.01}, "isotropic_a_MHz": {"HSE06": -3.28, "DD-PBE0": -2.95, "r²SCAN": -3.6, "PBEsol": -3.04, "PBEsol on the mesh": -2.57}, "axial_b_MHz": {"HSE06": -1.12, "DD-PBE0": -1.07, "r²SCAN": -1.12, "PBEsol": -1.0, "PBEsol on the mesh": -0.75}, "principal_values_in_HSE06_MHz": [-5.52, -2.21, -2.12], "axis_of_b_in_HSE06": "0.68 -0.50 0.54"}, {"nucleus": "⁷³Ge", "count": 2, "place_Å": "2.31 -2.32 0.56", "from_the_nearest_atom_with_the_most_spin_Å": 4.62, "neighbours": "3 Ge at 2.44 to 2.45 Å and 1 Bi at 2.73 Å", "spin_on_each_atom": {"HSE06": 0.022, "DD-PBE0": 0.019, "r²SCAN": 0.022, "PBEsol": 0.017, "PBEsol on the mesh": 0.015}, "spin_in_its_sphere_in_HSE06": {"s": 0.001, "p": 0.013}, "isotropic_a_MHz": {"HSE06": -2.68, "DD-PBE0": -1.89, "r²SCAN": -3.36, "PBEsol": -1.74, "PBEsol on the mesh": -1.56}, "axial_b_MHz": {"HSE06": -1.36, "DD-PBE0": -1.2, "r²SCAN": -1.39, "PBEsol": -1.06, "PBEsol on the mesh": -0.79}, "principal_values_in_HSE06_MHz": [-5.4, -1.36, -1.29], "axis_of_b_in_HSE06": "0.69 -0.45 0.56"}], "agreement_between_methods": {"about": "Each is against HSE06. The overlap is 1 − Σ|s − s′|/Σ(|s| + |s′|) over all atoms, and is 1 where their spins are the same. The counts and the mean are over the shells above that have a principal value of 5 MHz or more in HSE06, and the mean is of the changes' sizes, in the principal value whose axis lies nearest to that of HSE06's largest.", "DD-PBE0": {"overlap_of_the_atoms'_spins": 0.9, "shells_with_the_same_sign_of_a": "7 of 7", "same_strongest_shell": true, "mean_change_in_the_largest_principal_value_percent": 19}, "r²SCAN": {"overlap_of_the_atoms'_spins": 0.94, "shells_with_the_same_sign_of_a": "6 of 7", "same_strongest_shell": true, "mean_change_in_the_largest_principal_value_percent": 50}, "PBEsol": {"overlap_of_the_atoms'_spins": 0.84, "shells_with_the_same_sign_of_a": "7 of 7", "same_strongest_shell": true, "mean_change_in_the_largest_principal_value_percent": 23}}, "host_crystal": {"space_group": "Fd-3m", "primitive_cell_Å": ["0.0000 2.8289 -2.8289", "-2.8285 -2.8288 0.0000", "0.0000 2.8289 2.8289"], "supercell_matrix": [[3, 6, 3], [3, 0, 3], [3, 0, -3]], "nearest_image_Å": 17}, "run_times": ["a rough start in PBEsol or PBEsol+U, an HSE06 relaxation, and the couplings in HSE06 and then in the three other methods, and in PBEsol on a mesh, in VASP (215 atoms): 12,900 s on 32 vCPUs (Intel Xeon)."]}